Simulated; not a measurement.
{"formula": "NaGdTiO4", "space_group": "P4/nmm", "property": "magnetocrystalline anisotropy and orbital moments", "method": {"name": "r²SCAN with spin–orbit coupling, in the projected form, by second variation, and then self-consistently", "program": "dft", "known_error": "On insulators of Gd and Eu in our tests, the results that passed our checks missed the measured anisotropy by up to 0.4 meV for each such atom. r²SCAN has no unique form for spins that can tilt. On 60 random magnets with small cells, in the DFT code but with older PAW data and coarser k-meshes, the spin–orbit part in its multicollinear form, which we trust less, differed from the projected form's by a median of 21%, and had the other sign for 6."}, "notes": ["These values belong to the calculated collinear order, which may well not be the real one, and another order would have others.", "A half-filled f shell has next to no orbital moment, so its own anisotropy is small. In our tests on gadolinium and on compounds of it and of europium, the results that passed our checks missed the measured anisotropy by up to 0.4 meV for each such atom in insulators, in r²SCAN, and by up to 1.8 in metals, in PBEsol.", "The anisotropy is for 0 K, and includes the dipolar energy. We haven't tested the orbital moments against measurements.", "The remaining notes are on the crystal's structure and ground state.", "A real form can lie above another if it is made at high pressure or temperature. DFT can also misrank two forms, as r²SCAN puts rutile above anatase, and hcp Co above bcc.", "The gap in r²SCAN is typically 20 to 30% too narrow, by our tests.", "r²SCAN can choose the wrong magnetic order, or give one to a crystal that really has none."], "caution": "Some of these results are doubtful; see the notes after them.", "structure": {"origin_choice": 2, "cell": {"a": 3.7, "c": 12.826}, "sites": [["Na", "2c", 0.25, 0.25, 0.0828], ["Gd", "2c", 0.25, 0.25, 0.3939], ["Ti", "2c", 0.25, 0.25, 0.7678], ["O", "2c", 0.25, 0.25, 0.5672], ["O", "2c", 0.25, 0.25, 0.9044], ["O", "4f", 0.75, 0.25, 0.2709]], "relaxed_in": "r²SCAN", "starting_structure": "a calculated one from the Materials Project"}, "values": {"anisotropy_constant_MJ_per_m3": -0.61, "anisotropy_energy_meV_per_magnetic_atom": -0.34, "easy_plane_at_right_angles_to": "c", "direction_is_clear_of_the_known_error": false, "orbital_moments_μB": {"spins along c": {"Gd": 0.013}, "spins along a": {"Gd": 0.015}}}, "ground_state": {"method": "r²SCAN", "program": "dft", "energy_above_hull_meV_per_atom": 21, "magnetic_order": "antiferromagnetic"}, "notes_on_the_results": {"notes": ["In the calculated order, spins are parallel out to 3.70 Å, and opposed in all of the Gd–Gd pairs at 3.78 Å and in none at 5.23 Å. The real crystal's pattern can be another.", "Spin–orbit coupling is added to the collinear state by second variation, and then self-consistently. In r²SCAN the spin moments within atomic spheres are Gd ±6.83 μB. Without spin–orbit coupling, and on a rough k-mesh, the gap is about 3.0 eV. With the coupling, the narrowest in the self-consistent runs is 2.96 eV.", "The spins come out lying in the plane at right angles to c. Along c they cost 0.335 meV per magnetic atom more, so K = −0.61 MJ/m³. K is less than semilocal functionals can miss by for half-filled f shells, so which direction is easier isn't settled.", "In meV per magnetic atom, the energy along a less that along c is made of −0.039 from spin–orbit coupling in second variation, +0.005 from making it self-consistent and −0.301 from the dipolar fields between the atoms (without a sample's shape). Half the change in each element's spin–orbit energy is Na +0.000, Gd +0.011, Ti −0.002, O −0.010. That splits what two elements cause together equally between them, and would add up to the first part if second order were exact. Here the shares add up to +0.000, which is far from it, so they are at best a rough guide to which element causes the anisotropy.", "Orbital moments are means over a site's atoms, projected on orthogonalised (Löwdin) atomic orbitals, in second variation, and positive where parallel to the atom's spin.", "The dipolar part is summed over the spin density of the run without spin–orbit coupling. It leaves out each atom's field on itself, taking an atom to be all the points that lie nearest to it. With touching spheres as the atoms, it would be −0.304 meV per magnetic atom, in place of −0.301.", "In its projected form, r²SCAN sees the spin density only along the direction that is being tested, so a tilt of the spins away from that direction has no exchange field.", "The finest k-mesh has 400 points, with a smearing of 0.05 eV. The directions are compared by their free energies at that smearing. The PAW data and the cutoff, of 594 eV, are the defaults of the DFT code.", "The remaining notes are on the crystal's structure and ground state.", "Another structure of this formula, one from the Materials Project in space group Pbcm, lies 7 meV per atom below the crystal."]}, "run_times": {"this_property": ["r²SCAN single point (14 atoms, 50 k-points, spin-polarised): 22 s on 8 vCPUs (Intel Xeon).", "NumPy and SciPy, dipolar sum over the spin density: 10 s on 8 vCPUs (Intel Xeon).", "r²SCAN single point with force-theorem magnetic anisotropy, continued from the converged state, 2 runs (14 atoms, 50 k-points, spin-polarised): 51 s and 2.4 min (400-point k-mesh for the non-self-consistent bands) on 8 vCPUs (Intel Xeon).", "r²SCAN+SOC single point, 2 runs (14 atoms, 400 k-points, non-collinear): 3.3 to 7.3 min each on 8 vCPUs (Intel Xeon).", "Together these used 1.9 vCPU-hours."]}}